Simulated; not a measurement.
{"formula": "C10H8O4N6", "space_group": "P-1", "property": "orbital make-up of the electronic states", "method": {"name": "r²SCAN+rVV10, with Löwdin's projections of the states", "program": "our DFT code", "known_error": "In our tests on 61 crystals, our DFT code and VASP agreed within 0.05 eV on a centre and 1 point on a share nine times in ten, but another choice of orbitals often changes a share by 10 to 60% of itself, and typically moves a centre by 0.1 eV, or by 0.3 for an early metal's d and 0.7 for a metal's p."}, "notes": ["Our DFT code projects the states on free atoms' orbitals, made orthogonal by Löwdin's method, and our own script averages over energy, so counts and shares are approximate.", "A shell's centre is the mean energy of the middle 80% of its filled states, over all its element's atoms, and its marks are the means around their 10% and 90% points. Its count includes its share of the bonds, so a formally empty shell has one too.", "What a shell has below the lowest energy that is counted, as in the 2s bands of N, O and F, is left out, so its count can be short.", "Energies are from the valence-band top, and states are counted down to −12 eV. A shell may have gaps between its marks, so its centre is a mean and needn't be a level. Weight in a distant band can pull a mark far out, and the centre too.", "The shares of the highest filled and the lowest empty state are means over any states that are degenerate with them. Those within 0.3 eV can differ, since a flatter band nearby can outweigh that state.", "The rest of the states lies in shells that aren't named, such as most elements' outer s, or in no orbital, as between the atoms.", "The remaining notes are on the crystal's structure and ground state.", "In a crystal of molecules, the gap in r²SCAN+rVV10 was typically 35 to 45% narrower than by G₀W₀ in our tests."], "structure": {"cell": {"a": 5.352, "b": 5.467, "c": 10.422, "alpha": 101.57, "beta": 105.33, "gamma": 97.38}, "sites": [["C", "2i", 0.0773, 0.3599, 0.0977], ["C", "2i", 0.1131, 0.4894, 0.895], ["C", "2i", 0.1097, 0.3446, 0.6657], ["C", "2i", 0.1892, 0.3504, 0.9906], ["C", "2i", 0.2707, 0.3767, 0.5717], ["H", "2i", 0.1733, 0.2492, 0.4712], ["H", "2i", 0.2956, 0.5741, 0.5636], ["H", "2i", 0.3376, 0.2367, 0.9808], ["H", "2i", 0.4664, 0.3365, 0.6136], ["O", "2i", 0.1051, 0.7862, 0.3618], ["O", "2i", 0.2405, 0.4913, 0.7957], ["N", "2i", 0.1422, 0.2268, 0.2003], ["N", "2i", 0.3145, 0.0994, 0.1971], ["N", "2i", 0.4685, 0.9751, 0.206]], "relaxed_in": "r²SCAN+rVV10", "starting_structure": "a measured one from the Crystallography Open Database"}, "values": {"filled_shells": {"C 2p": {"electrons_per_atom": 2.5, "centre_eV": -5.64, "lower_mark_eV": -9.8, "upper_mark_eV": -1.8}, "H 1s": {"electrons_per_atom": 0.7, "centre_eV": -5.59, "lower_mark_eV": -9.5, "upper_mark_eV": -4.0}, "O 2p": {"electrons_per_atom": 4.5, "centre_eV": -4.56, "lower_mark_eV": -8.9, "upper_mark_eV": -1.6}, "N 2p": {"electrons_per_atom": 2.9, "centre_eV": -5.77, "lower_mark_eV": -8.8, "upper_mark_eV": -1.6}}, "shares_within_0.3_eV_of_the_valence_band_top_percent": {"N 2p": 49, "C 2p": 46, "O 2p": 3, "the rest": 2}, "shares_within_0.3_eV_of_the_conduction_band_bottom_percent": {"N 2p": 51, "C 2p": 43, "O 2p": 1, "H 1s": 1, "the rest": 5}, "shares_of_the_highest_filled_state_percent": {"N 2p": 51, "C 2p": 44, "O 2p": 3, "the rest": 2}, "shares_of_the_lowest_empty_state_percent": {"C 2p": 48, "N 2p": 44, "O 2p": 2, "H 1s": 1, "the rest": 6}}, "ground_state": {"method": "r²SCAN+rVV10", "program": "our DFT code", "energy_above_hull_meV_per_atom": 372, "magnetic_order": "none"}, "run_times": {"this_property": ["Our DFT code, r²SCAN+rVV10 single point with density of states (28 atoms, 75 k-points, 726-point k-mesh for the density of states): 51 s on 16 vCPUs (AMD EPYC)."]}}